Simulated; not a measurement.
{"formula": "NiAu2F8", "space_group": "C2", "property": "Bader charges", "method": {"name": "r²SCAN+U+rVV10 (U = 2.4 eV on Ni), with Bader's analysis of the density", "program": "our DFT code", "known_error": "In our tests on over 100 crystals, our DFT code's and VASP's mean charges of an element differed by 0.01 e in the median, and by about 0.3 e at most, in perchlorates, where our DFT code's match a calculation with all the electrons."}, "notes": ["Sites are numbered by element in the order of the structure's list, and are given only where an element's atoms differ by 0.05 e or more.", "A Bader charge is not an oxidation state: in a salt it's usually smaller, and in an alloy it also counts how the atoms share the space.", "Our own script averages the atoms' charges, and gives any maximum of the density on a bond between two like atoms of a non-metal or metalloid to those atoms.", "The values leave out spin–orbit coupling.", "The remaining notes are on the crystal's structure and ground state.", "In our tests on five chlorides and bromides, the gap in r²SCAN with a U was up to 1.5 eV too narrow. We have tested no fluoride, whose gap may be several eV too narrow.", "With spin–orbit coupling a gap in r²SCAN+U+rVV10 is usually too narrow, so it needn't be nearer the real one than the gap without.", "r²SCAN+U+rVV10 can choose the wrong magnetic order, or give one to a crystal that really has none."], "values": {"mean_charges_e": {"Ni": 1.55, "Au": 1.59, "F": -0.59}, "charges_of_unlike_sites_e": {"F1": -0.57, "F2": -0.63, "F3": -0.6, "F4": -0.56}, "mean_basin_volumes_Å3": {"Ni": 9.5, "Au": 16.5, "F": 13.6}}, "structure": {"cell": {"a": 11.191, "b": 5.324, "c": 5.1, "beta": 92.6}, "sites": [["Ni", "2a", 0, 0, 0], ["Au", "4c", 0.1894, 0.4461, 0.7652], ["F", "4c", 0.0408, 0.2647, 0.7454], ["F", "4c", 0.0924, 0.7566, 0.7872], ["F", "4c", 0.1559, 0.1103, 0.2077], ["F", "4c", 0.221, 0.6434, 0.2714]], "relaxed_in": "r²SCAN+U+rVV10 (U = 2.4 eV on Ni)", "starting_structure": "a calculated one from the Alexandria database"}, "ground_state": {"method": "r²SCAN+U+rVV10", "program": "our DFT code", "energy_above_hull_meV_per_atom": 48, "magnetic_order": "antiferromagnetic"}, "notes_on_the_results": {"notes": ["The remaining notes are on the crystal's structure and ground state.", "The crystal lies 48 meV per atom above another structure of this formula, a measured one (COD 1510404) in space group P2_1/c."]}, "run_times": {"this_property": ["Our DFT code, r²SCAN+U+rVV10 single point with Bader charges (22 atoms, 144 k-points, spin-polarised): 73 s on 16 vCPUs (AMD EPYC)."]}}